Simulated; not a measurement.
{"formula": "Sr2PtCuP2", "space_group": "P-6m2", "property": "orbital make-up of the electronic states", "method": {"name": "r²SCAN, with Löwdin's projections of the states", "program": "our DFT code", "known_error": "In our tests on 61 crystals, our DFT code and VASP agreed within 0.05 eV on a centre and 1 point on a share nine times in ten, but another choice of orbitals often changes a share by 10 to 60% of itself, and typically moves a centre by 0.1 eV, or by 0.3 for an early metal's d and 0.7 for a metal's p."}, "notes": ["Our DFT code projects the states on free atoms' orbitals, made orthogonal by Löwdin's method, and our own script averages over energy, so counts and shares are approximate.", "A shell's centre is the mean energy of the middle 80% of its filled states, over all its element's atoms, and its marks are the means around their 10% and 90% points. Its count includes its share of the bonds, so a formally empty shell has one too.", "Energies are from the Fermi level, and states are counted down to −12 eV, or −17 for P 3p. A shell may have gaps between its marks, so its centre is a mean and needn't be a level. Weight in a distant band can pull a mark far out, and the centre too.", "Densities of states are of both spins, and are converged to about 5%, except beside narrow peaks and in dips. Those at the Fermi level are averaged over about 0.1 eV, so beside a steep edge they take in its tail.", "The rest of the states lies in shells that aren't named, such as most elements' outer s, or in no orbital, as between the atoms. Most metals' empty p shells aren't projected on, so their neighbours' counts and shares take in part of that weight.", "The empty d shell of Sr is projected on for the shares, and not for the counts.", "The d shell of Sr is wide enough to take in part of the neighbours' states, so its weight at the Fermi level can be too high.", "These states are calculated without spin–orbit coupling, which would split Pt 5d."], "values": {"filled_shells": {"Pt 5d": {"electrons_per_atom": 9.2, "centre_eV": -3.42, "lower_mark_eV": -5.4, "upper_mark_eV": -1.3}, "Cu 3d": {"electrons_per_atom": 9.8, "centre_eV": -3.04, "lower_mark_eV": -3.9, "upper_mark_eV": -1.8}, "P 3p": {"electrons_per_atom": 4.4, "centre_eV": -3.03, "lower_mark_eV": -5.5, "upper_mark_eV": -0.6}}, "states_at_the_fermi_level_per_eV_per_atom": 0.25, "mean_states_per_eV_per_atom_in_ranges_from_the_fermi_level": {"−1.5 to 0 eV": 0.58, "−0.3 to 0 eV": 0.4, "0 to 0.3 eV": 0.18, "0 to 1.5 eV": 0.25}, "shares_at_the_fermi_level_percent": {"P 3p": 43, "Pt 5d": 24, "Sr 4d": 17, "Cu 3d": 8, "the rest": 9}, "states_at_the_fermi_level_per_eV_per_atom_of_its_element": {"Sr 4d": 0.13, "Pt 5d": 0.36, "Cu 3d": 0.12, "P 3p": 0.33}}, "structure": {"cell": {"a": 4.093, "c": 8.845}, "sites": [["Sr", "2g", 0, 0, 0.2523], ["Pt", "1c", "1/3", "2/3", 0], ["Cu", "1f", "2/3", "1/3", 0.5], ["P", "1d", "1/3", "2/3", 0.5], ["P", "1e", "2/3", "1/3", 0]], "relaxed_in": "r²SCAN", "starting_structure": "a calculated one from the Open Quantum Materials Database"}, "ground_state": {"method": "r²SCAN", "program": "our DFT code", "energy_above_hull_meV_per_atom": 8, "magnetic_order": "none"}, "notes_on_the_results": {"notes": ["Within 1.5 eV of the Fermi level the density of states, per eV and atom and averaged over about 0.1 eV, is highest (0.83) at −1.40 eV. Within 1.5 eV of the Fermi level it is lowest (0.089) at +0.50 eV."]}, "run_times": {"this_property": ["Our DFT code, r²SCAN single point with density of states, 2 runs (6 atoms, 400 k-points, 2,888-point k-mesh for the density of states): 43 to 51 s each on 4 vCPUs (AMD EPYC).", "Of these, the runs added for the analysis of the shells (methods run: r²SCAN) used 3.4 vCPU-minutes.", "Of these, the runs added for the analysis of the Fermi level (methods run: r²SCAN) used 2.9 vCPU-minutes.", "A calculation may also rest on runs that weren't added for it."]}}